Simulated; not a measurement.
{"film": "amorphous In–Hf oxide (In:Hf = 5:1)", "defect": "one added H", "series": "Added H atoms in amorphous In–Hf oxide (In:Hf = 5:1), from site to site", "method": "Plane-wave PAW DFT in our DFT code, at the one k-point (¼, ¼, ¼) and at the film's own fixed lattice. r²SCAN found the structures, with the middle of a smooth cutoff at 330 eV in the searches and then at 540 eV. HSE06, DD-PBE0 and HISS are single points at those structures, at 510 eV. DD-PBE0 has 1/ε∞ = 0.243 of exact exchange, by the film's calculated ε∞, and HISS is a double range-separated hybrid. An even number of electrons was relaxed without spin, and then tested for a lower magnetic state in r²SCAN, but in the hybrids only at saddles with a narrow gap. \"HSE06, relaxed\" is no single point, but has each structure converged again in HSE06. At each charge DFT relaxed starting structures about the site, and for a full shell that stayed there a learned potential proposed more. The lowest form at the site was taken, which needn't be the lowest in the cell. Where hops were searched, it then settled, step by step, into any lower minimum that it reaches with its electrons kept, either over less than 0.2 eV or, if that minimum is no hop away, by a way no higher than its lowest hop. Values are for the settled form unless they say otherwise. H was searched throughout one sphere, of radius 3.5 Å about an O, so its forms lie at different places. At +1 it's a hydroxyl. At −1 it was searched as H⁻ on metal, and separately as a hydroxyl beside two electrons that metals trap within 4.2 Å of the H, and a level takes the lower of those in each method unless it says otherwise. That second search mostly began by drawing two metals together as the O between them made way, or by making room for a lone pair on any Sn, Sb or Ge. It had no learned potential, hops or settling, so how fast its form arises is unknown, and charge 0 wasn't started from it. A hop moves an O or H by over 1.5 Å to another site, or changes what an H is bonded to. It keeps any trapped electrons at every minimum and saddle on its way, and in r²SCAN has a barrier back of at least 0.15 eV. Its barrier is r²SCAN's highest saddle over the start, with no zero-point energy or correction for images. Where it has several, those within 0.1 eV of that one were tested too, and some lower ones, as where its prefactor is large. Its rate adds the waiting time over any of them that lengthens the wait by a quarter or more in some method. An untested one may still be the slowest. A rate is along that one way, and counts no time in any minimum but the start. A hop's end may fall further. A single hop may be undone, so these aren't the activation energies of diffusion. Climbing-image nudged elastic bands (NEBs) ran towards the likeliest neighbouring minima. A saddle was sought at each hump, and any that converged was relaxed down both sides, until saddles, or NEBs with no hump, joined the two ends, or a few rounds had run. The lowest hops found are given, with each sort of end in turn. Rates are from harmonic transition-state theory with quantum modes and no thermal expansion, times Skodje and Truhlar's tunnelling factor for a parabolic barrier. A prefactor is one saddle's rate divided by exp(−barrier/kT), so it includes the zero-point energy, which the barrier leaves out. Every method's rate has r²SCAN's prefactor, in which any other mode within 15 cm⁻¹ of zero counts as 15. The modes are the whole cell's, at the lower cutoff. Structures and charges are r²SCAN's. A metal counts as bonded to O and to H within 2.65 and 2.45 Å for In and 2.75 and 2.45 Å for Hf. A bond to O is broken or made if it passes that by 0.15 Å on both sides. Coordinates are in Å from the O, the vacant site, the H or the middle of two H.", "film's_making": "The film is modelled by 6 cubic and periodic cells of 155 atoms, with no surface and no hydrogen of their own. They're fully oxidised (In at +3, Hf at +4), so no cation dopes them, and they have no carriers. A learned potential cooled each from a melt, at 30 K/ps from 1,900 to 700 K, at no pressure. Its cations began mixed at random, and cells so small can't show whether they would separate. 5 more of this film's cells were dropped for beginning to crystallise. r²SCAN relaxed the cells to zero pressure, though a cube keeps a shear stress, mostly of 1 to 2 GPa, and aged them: it put a vacancy (neutral, and +2) or a proton at each O, or a hydride beside each metal atom, relaxed, undid that and relaxed again, and kept forms that were over 0.04 eV lower with no O–O or metal–metal bond. A wider search can still find lower ones. A sputtered or ALD film isn't made so, and its structure may differ.", "known_errors": "A random sample of defects was repeated, across some tens of amorphous oxides of In or Sn with various other cations. At the same structures, 55 r²SCAN barriers differed in VASP by 0.04 eV (root mean square; 5% of their mean). Against the RPA at the same structures, 227 barriers differed by 14% of their mean in r²SCAN, 8% in HSE06, 7% in DD-PBE0 and 18% in HISS (root mean squares). On average r²SCAN's were 7% lower, and HISS's 7% higher. The following tests are of the same methods in amorphous In–Ga–Zn oxides, and not in this film. At 34 sites r²SCAN's search was repeated with twice the effort and another seed. Of their 50 lowest barriers, 37 stayed within 0.05 eV. The rest moved by a median of 24%, and three several-fold, mostly as the defect began in another form. At the full cutoff and with opposite finite differences, 12 hops' r²SCAN prefactors moved by 0.08 of a decade (root mean square; 20%), but the harmonic approximation itself wasn't tested. Converged again in cells eight times as large, in r²SCAN at the lower cutoff, 61 barriers moved by 0.10 eV (root mean square; 12% of their mean), and most where the defect rearranges the film widely. Nine more had saddles whose filled level lay over r²SCAN's conduction edge or within 0.3 eV of it, and at least four of those ionised. Even with their electrons kept at the defect, the nine fell by 25% on average (17% in HSE06 at those structures), and two by over 75%. ", "lab_check": "Nothing that this method gives for defects in this film has been checked against measurements. Against six measured amorphous oxides with Sn or Mg, HSE06's gaps were on average 31% too narrow, and HISS's and DD-PBE0's 12 and 15% off (root mean squares). What follows is of the same method in oxides of In, Ga and Zn alone. We found no measurement of single hops in a film, or of H⁻'s, so only H⁺'s long-range diffusion was tested. For H⁺ in crystalline In₂O₃, HSE06's diffusivity at 450 °C was 6 times the measured one, within our bar of 30 times, but its activation energy was 44% (0.21 eV) too high, which misses our bar of 25%. In amorphous InGaZnO₄, HSE06's diffusivity (a geometric mean of eight cells) was off from four measured ones by a factor of 12 (from the logarithms' root mean square), within the bar of 30, being about 12 times too low at 100 °C and 19 times too high at 400. Its activation energy was 54% (0.44 eV) over the slope through those four, which misses the bar of 25%, and the other methods' were 46 to 68% over. The search was widened after the first comparison, in which HSE06 had a factor of 14 and 61%. The four are from one study, by way of a later paper's figure, of films rich in H whose ratio we took to be 1:1:1, and don't lie on one line: deuterium's slope up to 200 °C is 0.89 eV, and H's from 300 °C is 1.29. In crystalline ZnO, where we set no bar as measured slopes disagree, HSE06's diffusivity at 300 °C was about 85 times two measured ones, which traps may lower. Models of films' anneals and transistors' drift that were built on like calculations have missed their tests against measurements.", "cell": {"atoms": "In50 Hf10 O95", "side_Å": 12.59, "film's_density_g/cm³": 7.47}, "site": "cell 5, site 150, an O that was chosen at random, apart from its cell's others", "charges": [{"charge": "+1", "start": {"hydrogen_is": "a hydroxyl", "hydrogen": [{"nearest_O_Å": 0.971, "next_O_Å": 2.14, "between_those_O_Å": 2.61, "nearest_O's_metals": "In at 2.10 Å (6 O), In at 2.27 Å (7 O)", "Bader_charge_e": 0.56}]}, "search": "16 relaxations at neighbouring places, 26 NEBs and 32 saddles", "hops": [{"hop": "the proton moves to another O", "saddles_on_the_way": 1, "H_moves_Å": [2.9], "film's_change": {"furthest_move": "O by 0.83 Å", "move_over_0.5_Å": "2 O and 1 In", "bonds_broken": "1 In–O", "bonds_made": "1 In–O and 1 Hf–O"}, "saddle": {"its_unstable_mode_moves_most": "H", "hydrogen": [{"nearest_O_Å": 1.205, "next_O_Å": 1.26, "between_those_O_Å": 2.46, "nearest_O's_metals": "In at 2.02 Å (6 O), In at 2.09 Å (6 O)", "Bader_charge_e": 0.59}], "atoms_within_3.5_Å_of_the_moving_H_xyz": "H 0.00 0.00 0.00; O -0.81 -0.78 0.44; O 0.89 0.79 -0.40; In 0.39 -2.19 -0.38; In -0.25 2.23 0.61; O 0.34 -1.15 -2.31; In -2.68 -0.42 -0.41; O 2.29 -1.45 0.59; O -2.27 1.37 0.94; O 0.00 1.27 2.61; In 1.69 0.51 -2.50; Hf 3.23 0.43 0.51; O -2.33 0.62 -2.42", "imaginary_wavenumber_cm⁻¹": 933}, "end": {"hydrogen_is": "a hydroxyl", "hydrogen": [{"nearest_O_Å": 0.97, "next_O_Å": 2.16, "between_those_O_Å": 2.71, "nearest_O's_metals": "In at 2.09 Å (6 O), In at 2.18 Å (6 O)", "Bader_charge_e": 0.59}]}, "end_over_the_start_eV": {"r²SCAN": -0.05, "HSE06": -0.02, "DD-PBE0": -0.02, "HISS": 0.05, "HSE06, relaxed": -0.01}, "barrier_eV": {"r²SCAN": 0.57, "HSE06": 0.54, "DD-PBE0": 0.54, "HISS": 0.58, "HSE06, relaxed": 0.51}, "barrier's_range_across_methods": {"eV": 0.07, "percent_of_their_mean": 13}, "zero-point_change_eV": -0.09, "rates": {"100 °C": {"prefactor_THz": 75.0, "log10_of_the_rate_per_second": {"r²SCAN": 6.2, "HSE06": 6.6, "DD-PBE0": 6.6, "HISS": 6.0, "HSE06, relaxed": 7.0}, "range_in_decades": 0.9, "H's_rate_over_D's": 4.9}, "250 °C": {"prefactor_THz": 22.0, "log10_of_the_rate_per_second": {"r²SCAN": 7.8, "HSE06": 8.2, "DD-PBE0": 8.1, "HISS": 7.8, "HSE06, relaxed": 8.4}, "range_in_decades": 0.7, "H's_rate_over_D's": 3.1}, "400 °C": {"prefactor_THz": 12.0, "log10_of_the_rate_per_second": {"r²SCAN": 8.8, "HSE06": 9.1, "DD-PBE0": 9.0, "HISS": 8.7, "HSE06, relaxed": 9.3}, "range_in_decades": 0.5, "H's_rate_over_D's": 2.4}}}, {"hop": "the proton moves to another O", "saddles_on_the_way": 3, "H_moves_Å": [3.13], "film's_change": {"furthest_move": "O by 0.75 Å", "move_over_0.5_Å": "3 O", "bonds_broken": "2 In–O", "bonds_made": "1 In–O and 1 Hf–O"}, "saddle": {"its_unstable_mode_moves_most": "H", "hydrogen": [{"nearest_O_Å": 1.009, "next_O_Å": 1.64, "between_those_O_Å": 2.48, "nearest_O's_metals": "In at 2.21 Å (6 O), Hf at 2.25 Å (7 O), In at 2.32 Å (5 O)", "Bader_charge_e": 0.6}], "atoms_within_3.5_Å_of_the_moving_H_xyz": "H 0.00 0.00 0.00; O 0.65 -0.76 0.14; O -0.20 1.24 -1.05; Hf 2.05 0.97 -0.14; In -1.11 -1.69 -1.05; O -2.54 -0.96 0.21; O -1.27 1.64 1.95; In -1.49 2.54 -0.08; O 1.98 0.78 2.04; In 0.80 -2.23 1.79; O 1.19 2.77 0.62; O -0.42 -0.90 2.93; O -1.04 -0.70 -2.92; In 0.40 0.93 -3.11; Hf 0.29 1.16 3.07; O 1.80 -0.81 -2.78", "imaginary_wavenumber_cm⁻¹": 182}, "end": {"hydrogen_is": "a hydroxyl", "hydrogen": [{"nearest_O_Å": 0.974, "next_O_Å": 2.32, "between_those_O_Å": 3.27, "nearest_O's_metals": "Hf at 2.27 Å (8 O), In at 2.30 Å (6 O), In at 2.30 Å (6 O)", "Bader_charge_e": 0.57}]}, "end_over_the_start_eV": {"r²SCAN": 0.69, "HSE06": 0.66, "DD-PBE0": 0.66, "HISS": 0.69, "HSE06, relaxed": 0.63}, "barrier_eV": {"r²SCAN": 0.91, "HSE06": 0.97, "DD-PBE0": 0.96, "HISS": 1.09, "HSE06, relaxed": 0.99}, "barrier's_range_across_methods": {"eV": 0.18, "percent_of_their_mean": 18}, "zero-point_change_eV": -0.05, "rates": {"100 °C": {"prefactor_THz": 13.0, "log10_of_the_rate_per_second": {"r²SCAN": 0.8, "HSE06": 0.0, "DD-PBE0": 0.1, "HISS": -1.6, "HSE06, relaxed": -0.2}, "range_in_decades": 2.4, "H's_rate_over_D's": 1.6}, "250 °C": {"prefactor_THz": 9.4, "log10_of_the_rate_per_second": {"r²SCAN": 4.2, "HSE06": 3.6, "DD-PBE0": 3.7, "HISS": 2.5, "HSE06, relaxed": 3.5}, "range_in_decades": 1.7, "H's_rate_over_D's": 1.4}, "400 °C": {"prefactor_THz": 7.9, "log10_of_the_rate_per_second": {"r²SCAN": 6.1, "HSE06": 5.6, "DD-PBE0": 5.7, "HISS": 4.8, "HSE06, relaxed": 5.5}, "range_in_decades": 1.3, "H's_rate_over_D's": 1.4}}}, {"hop": "the proton moves to another O", "saddles_on_the_way": 3, "H_moves_Å": [3.97], "film's_change": {"furthest_move": "O by 0.83 Å", "move_over_0.5_Å": "4 O", "bonds_broken": "3 In–O", "bonds_made": "2 In–O and 1 Hf–O"}, "saddle": {"its_unstable_mode_moves_most": "H", "hydrogen": [{"nearest_O_Å": 1.136, "next_O_Å": 1.27, "between_those_O_Å": 2.39, "nearest_O's_metals": "Hf at 2.14 Å (7 O), In at 2.20 Å (5 O), In at 2.21 Å (6 O)", "Bader_charge_e": 0.57}], "atoms_within_3.5_Å_of_the_moving_H_xyz": "H 0.00 0.00 0.00; O 1.12 0.20 -0.04; O -1.16 -0.45 0.29; Hf 1.00 -1.03 1.71; In -0.83 -1.13 -1.76; In 0.35 2.15 0.63; O 0.13 0.81 2.34; O 0.66 0.04 -2.86; O 0.70 -2.66 -1.14; O 0.65 2.56 -1.40; In -2.49 0.60 1.54; In 2.27 1.02 -1.73; O -1.60 2.55 1.15; O -0.11 -2.82 1.77; O -2.04 0.41 -2.71", "imaginary_wavenumber_cm⁻¹": 516}, "end": {"hydrogen_is": "a hydroxyl", "hydrogen": [{"nearest_O_Å": 1.009, "next_O_Å": 1.6, "between_those_O_Å": 2.56, "nearest_O's_metals": "Hf at 2.19 Å (8 O), In at 2.20 Å (6 O), In at 2.24 Å (6 O)", "Bader_charge_e": 0.59}]}, "end_over_the_start_eV": {"r²SCAN": 0.58, "HSE06": 0.61, "DD-PBE0": 0.6, "HISS": 0.69, "HSE06, relaxed": 0.61}, "barrier_eV": {"r²SCAN": 0.99, "HSE06": 1.0, "DD-PBE0": 1.0, "HISS": 1.09, "HSE06, relaxed": 1.01}, "barrier's_range_across_methods": {"eV": 0.1, "percent_of_their_mean": 10}, "zero-point_change_eV": -0.1, "rates": {"100 °C": {"prefactor_THz": 88.0, "log10_of_the_rate_per_second": {"r²SCAN": 0.6, "HSE06": 0.4, "DD-PBE0": 0.4, "HISS": -0.8, "HSE06, relaxed": 0.3}, "range_in_decades": 1.4, "H's_rate_over_D's": 3.2}, "250 °C": {"prefactor_THz": 36.0, "log10_of_the_rate_per_second": {"r²SCAN": 4.1, "HSE06": 3.9, "DD-PBE0": 3.9, "HISS": 3.1, "HSE06, relaxed": 3.8}, "range_in_decades": 1.0, "H's_rate_over_D's": 2.4}, "400 °C": {"prefactor_THz": 22.0, "log10_of_the_rate_per_second": {"r²SCAN": 6.0, "HSE06": 5.8, "DD-PBE0": 5.8, "HISS": 5.2, "HSE06, relaxed": 5.8}, "range_in_decades": 0.8, "H's_rate_over_D's": 2.1}}}]}, {"charge": "−1", "start": {"hydrogen_is": "H on metal", "hydrogen": [{"nearest_O_Å": 2.407, "its_metals": "In at 2.01 Å (6 O), In at 2.03 Å (5 O)", "Bader_charge_e": -0.52}]}, "search": "22 relaxations at neighbouring places, 16 NEBs and 17 saddles", "ionising": "It can give electrons to the conduction band, as it becomes a hydroxyl. In r²SCAN the lowest such way found has its top 0.93 eV over the start. That is only an upper bound, and has no rate, since the band lies well over its true edge at this k-point.", "hops": [{"hop": "H moves among the metals", "saddles_on_the_way": 1, "H_moves_Å": [4.01], "film's_change": {"furthest_move": "O by 0.55 Å", "move_over_0.5_Å": "1 O and 1 In", "bonds_broken": "2 In–O", "bonds_made": "1 Hf–O"}, "saddle": {"its_unstable_mode_moves_most": "H", "hydrogen": [{"nearest_O_Å": 2.208, "its_metals": "In at 1.82 Å (5 O), In at 2.35 Å (6 O), In at 2.40 Å (6 O)", "Bader_charge_e": -0.45}], "atoms_within_3.5_Å_of_the_moving_H_xyz": "H 0.00 0.00 0.00; In 0.66 0.91 1.44; O -1.60 -0.51 -1.43; In -1.76 -1.35 0.79; O 2.21 -0.48 0.79; In -0.72 1.49 -1.74; O -0.71 2.42 0.24; O -1.44 0.43 2.11; O 1.16 -2.02 -1.24; O -0.25 -2.25 1.93; O 1.25 0.93 -2.55; In 2.62 -0.41 -1.39; In 1.43 -2.62 0.79; In -0.58 -2.12 -2.39; In -2.63 1.74 0.90; O 1.56 2.91 1.12", "imaginary_wavenumber_cm⁻¹": 241}, "end": {"hydrogen_is": "H on metal", "hydrogen": [{"nearest_O_Å": 2.335, "its_metals": "In at 1.75 Å (4 O), In at 2.14 Å (6 O)", "Bader_charge_e": -0.4}]}, "end_over_the_start_eV": {"r²SCAN": 0.07, "HSE06": -0.08, "DD-PBE0": -0.08, "HISS": -0.26, "HSE06, relaxed": -0.07}, "barrier_eV": {"r²SCAN": 0.54, "HSE06": 0.47, "DD-PBE0": 0.47, "HISS": 0.43, "HSE06, relaxed": 0.47}, "barrier's_range_across_methods": {"eV": 0.11, "percent_of_their_mean": 23}, "zero-point_change_eV": 0.02, "rates": {"100 °C": {"prefactor_THz": 2.0, "log10_of_the_rate_per_second": {"r²SCAN": 5.0, "HSE06": 6.0, "DD-PBE0": 5.9, "HISS": 6.5, "HSE06, relaxed": 6.0}, "range_in_decades": 1.5, "H's_rate_over_D's": 1.1}, "250 °C": {"prefactor_THz": 2.3, "log10_of_the_rate_per_second": {"r²SCAN": 7.2, "HSE06": 7.8, "DD-PBE0": 7.8, "HISS": 8.2, "HSE06, relaxed": 7.9}, "range_in_decades": 1.1, "H's_rate_over_D's": 1.1}, "400 °C": {"prefactor_THz": 2.5, "log10_of_the_rate_per_second": {"r²SCAN": 8.4, "HSE06": 8.9, "DD-PBE0": 8.9, "HISS": 9.2, "HSE06, relaxed": 8.9}, "range_in_decades": 0.8, "H's_rate_over_D's": 1.1}}}, {"hop": "H moves among the metals", "saddles_on_the_way": 1, "H_moves_Å": [3.43], "film's_change": {"furthest_move": "O by 0.64 Å", "move_over_0.5_Å": "1 O", "bonds_broken": "2 In–O", "bonds_made": "1 In–O"}, "saddle": {"its_unstable_mode_moves_most": "H", "hydrogen": [{"nearest_O_Å": 2.198, "its_metals": "In at 1.93 Å (5 O), In at 2.00 Å (5 O), Hf at 2.27 Å (6 O)", "Bader_charge_e": -0.52}], "atoms_within_3.5_Å_of_the_moving_H_xyz": "H 0.00 0.00 0.00; In 0.67 1.26 -1.31; In 0.95 -1.61 0.70; O -1.02 -1.26 1.49; O -1.25 1.78 -0.59; Hf -2.27 0.01 0.05; O 1.48 -1.27 -1.33; O 2.11 1.78 0.03; O 0.34 1.13 2.80; In -0.59 2.63 1.45; O -2.38 -0.59 -1.87; O -2.29 1.18 1.95; O 2.46 -0.85 1.95; O 0.67 0.44 -3.17; In 2.42 1.28 2.02", "imaginary_wavenumber_cm⁻¹": 131}, "end": {"hydrogen_is": "H on metal", "hydrogen": [{"nearest_O_Å": 2.321, "its_metals": "In at 1.88 Å (5 O), In at 1.96 Å (4 O), In at 2.14 Å (6 O)", "Bader_charge_e": -0.49}]}, "end_over_the_start_eV": {"r²SCAN": 0.4, "HSE06": 0.29, "DD-PBE0": 0.3, "HISS": 0.19, "HSE06, relaxed": 0.27}, "barrier_eV": {"r²SCAN": 0.78, "HSE06": 0.75, "DD-PBE0": 0.76, "HISS": 0.76, "HSE06, relaxed": 0.76}, "barrier's_range_across_methods": {"eV": 0.03, "percent_of_their_mean": 4}, "zero-point_change_eV": 0.0, "rates": {"100 °C": {"prefactor_THz": 4.0, "log10_of_the_rate_per_second": {"r²SCAN": 2.0, "HSE06": 2.4, "DD-PBE0": 2.4, "HISS": 2.4, "HSE06, relaxed": 2.3}, "range_in_decades": 0.4, "H's_rate_over_D's": 1.1}, "250 °C": {"prefactor_THz": 4.5, "log10_of_the_rate_per_second": {"r²SCAN": 5.1, "HSE06": 5.4, "DD-PBE0": 5.3, "HISS": 5.4, "HSE06, relaxed": 5.3}, "range_in_decades": 0.3, "H's_rate_over_D's": 1.1}, "400 °C": {"prefactor_THz": 4.8, "log10_of_the_rate_per_second": {"r²SCAN": 6.8, "HSE06": 7.0, "DD-PBE0": 7.0, "HISS": 7.0, "HSE06, relaxed": 7.0}, "range_in_decades": 0.2, "H's_rate_over_D's": 1.1}}}]}], "note_on_the_runs": "A run of rough relaxations has up to four, with the time of all and the steps of the longest.", "run_times": ["rough r²SCAN relaxations of a search, in our DFT code, 10 runs (156 atoms): 265 to 1,606 s each on 4 vCPUs (AMD EPYC, Intel Xeon).", "rough r²SCAN bands, with their saddles and descents, in our DFT code, 42 runs (156 atoms): 257 to 7,026 s each on 4 vCPUs (AMD EPYC, Intel Xeon).", "r²SCAN saddle search and single point, in our DFT code, 6 runs (156 atoms): 229 to 1,209 s each on 8 vCPUs (AMD EPYC, Intel Xeon).", "single points in HSE06, DD-PBE0, HISS, with the search for lower states, in our DFT code, 10 runs (156 atoms): 42 to 57 s each on one H100.", "HSE06 saddle search and single point, in our DFT code, 5 runs (156 atoms): 30 to 63 s each on one H100.", "r²SCAN relaxation and single point, in our DFT code, 5 runs (156 atoms): 287 to 984 s each on 8 vCPUs (AMD EPYC, Intel Xeon).", "HSE06 relaxation and single point, in our DFT code, 5 runs (156 atoms): 24 to 26 s each on one H100.", "the whole cell's rough r²SCAN force constants, by finite differences, in our DFT code, 7 runs (156 atoms): 169 to 186 s each on one H100."]}